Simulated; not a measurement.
{"fragment": "RuCl2(CO)3", "formula": "RuC3O3Cl2", "covered_by": "Al*, 16 in the cell, or 14.9 a nm²", "face": "RuAl(100)", "about": "Part of a network of reactions for the thermal atomic layer deposition of RuAl on itself. The slab was cut from the crystal at rev-vdW-DF2's lattice (a = 2.993 Å), and is 8.8 Å thick, with its lowest 57% of atoms held and Al outermost. In rev-vdW-DF2 it had the lowest surface energy of 8 endings of 5 low-index faces that aren't polar, each in its smallest cell, at chemical potentials midway between those of the film's equilibria with its two neighbouring solids. In rev-vdW-DF2's tests of this slab with Cl, CO and an adatom, a finer k-mesh than the energies' moved an energy of adsorption by up to 0.02 eV (0.9%), a wider cell (where the site was the same) by 0.02 eV (0.9%), and more held layers by 0.02 eV (1.2%), where the percentages are of those energies' mean size.", "method": "Plane-wave PAW DFT in our DFT code. rev-vdW-DF2 made the structures and vibrations, from starts that learned potentials proposed, and r²SCAN+rVV10, optB88-vdW and RPBE are single points on those structures. optB88-vdW is close kin to rev-vdW-DF2, so their agreement shows little. RPBE has no dispersion, so it binds large fragments too weakly, to the slab and to each other. A star marks what is adsorbed. Energies are electronic, with no zero-point energy unless they say so. PET-MAD ran with D3 dispersion. The slab is Al48Ru36, with its lowest 48 atoms held, in a cell of 1.07 nm² by 30 Å, with a dipole correction. Its k-mesh is 2×2 shifted for structures and 3×3 for energies, which are extrapolated from a Gaussian smearing of 0.2 eV. Each energy had a search for lower electronic states. rev-vdW-DF2's also tested for a magnet, and the other methods have spin only where it found one. In a bond or a structure the slab's atoms are marked (s) and the layer's (l), and z is from the slab's highest atom under the layer alone. Atoms count as bonded within 1.22 times the sum of their covalent radii plus 0.1 Å, and hollows of different stacking aren't told apart. Wavenumbers are with the slab held still, so by the reduced mass the stretch of a bond to one of its atoms is too low, by up to about half where that atom is much the lighter. The layer is held still too, so the stretch of a heavy atom's bond to one of its light atoms can be several times too low. The layer serves as the surface. Its atoms stay near their places in the lowest arrangement found in which all touch the slab, and none of the slab's moves by over about 1.8 Å. Each energy is taken against that layer alone. Whatever the equation names is added to the whole layer. Whether such a layer would form, or last at a process's temperature, isn't tested here.", "the_layer_alone_in_rev-vdW-DF2": {"copies_by_their_bonds": {"Al to 4 Al and 1 Ru": 8, "Al to 4 Al": 4, "no bond to the slab": 4}, "contacts_of_bonding_length_between_copies": {"Al–Al": 40}}, "known_errors": ["Against 9 binding energies of H, O and small molecules on Ru, Rh and Ir, derived from measurements, the mean absolute error was 0.33 eV (29% of the mean size) in rev-vdW-DF2, 0.49 (43%) in r²SCAN+rVV10, 0.33 (29%) in optB88-vdW and 0.29 (25%) in RPBE. In rev-vdW-DF2, all of them were too strong. RPBE's error is mostly that of NH₃ and two alkanes, which it binds too weakly or not at all. In rev-vdW-DF2, 7 differences between them of over 0.2 eV (0.61 on average) were 25% off, and 100% had the right sign. So rev-vdW-DF2 missed our pass mark (0.2 eV and 25%, with differences under 50% off and 85% right in sign). Trends between faces are barely tested. No measured case had a halogen, a precursor or a large ligand, or was on Mo or a compound.", "In all 26 whole reactions that were checked against tabulated enthalpies (of metal halides, carbonyls and RuO₄), all four methods put the way from the gaseous precursor to the film too far uphill, by a mean 1.6 to 1.9 eV a molecule (47% to 57% of the mean size). Their spread doesn't show this error, and how it's shared among the steps is unknown.", "That check is of clean faces. Among spectators only two values were checked, water's binding among O on Ru and CO's barrier to burning among O on Rh (with 0.44 of a layer, against the measured 0.5), and the mean absolute error was 0.18 eV (20% of the mean size) in rev-vdW-DF2, 0.33 (37%) in r²SCAN+rVV10, 0.18 (21%) in optB88-vdW and 0.27 (30%) in RPBE. These are too few for a pass.", "A lower arrangement may exist. A fragment that is no step's reactant has seldom had such a start.", "Of 161 random states and tops on covered faces, a search twice as long from another seed found one lower by over 0.1 eV for 29 (18%), by 1.12 eV at most, and only a higher one for 25. It found one for 1 of the 2 that had none.", "In 14 random cases with no spin in the narrower cells, VASP's r²SCAN+rVV10 gave the saddles' heights over their two ends within 0.008 eV of this program's on average (1.0% of their mean size), and 0.04 eV at worst."], "search": "The learned potential PET-MAD relaxed 112 starts, and then 96 changes to the lowest. The starts brought the free molecule down onto the layer, and as that could bond its centre to the surface, 72 more were docked. Another learned potential relaxed the lowest again, with more starts. DFT relaxed 2 of the proposed structures.", "reaction": "RuCl2(CO)3(g) → RuCl2(CO)3*", "its_energy_eV": {"covered": {"rev-vdW-DF2": -4.42, "r²SCAN+rVV10": -5.03, "optB88-vdW": -4.62, "RPBE": -1.86, "range": "3.17 eV, 80% of their mean size (0.61 eV without RPBE)", "signs": "agree"}, "clean": {"rev-vdW-DF2": -4.45, "r²SCAN+rVV10": -4.58, "optB88-vdW": -4.62, "RPBE": -3.24}}, "rise_from_the_clean_face_eV": {"rev-vdW-DF2": 0.03, "r²SCAN+rVV10": -0.46, "optB88-vdW": -0.01, "RPBE": 1.38, "range": "1.84 eV, 391% of their mean size (0.49 eV without RPBE)", "signs": "differ, but only by RPBE's"}, "in_rev-vdW-DF2": {"bonded": "Ru to 4 Al; C to 5 Al (×2); O to 2 Al (×2); Cl to 1 Al (×2)", "bonded_on_the_clean_face": "Ru to 1 Al; O to 1 Al; Cl to 1 Al (×2)", "bonds_to_the_slab_Å": {"Ru1–Al(l)": [2.39, 2.63, 2.76, 2.78], "C2–Al(l)": [2.04, 2.11, 2.44, 2.48], "C2–Al(s)": [2.15], "O3–Al(l)": [1.83, 1.87], "C6–Al(l)": [2.04, 2.24, 2.4, 2.49], "C6–Al(s)": [2.17], "O7–Al(l)": [1.82, 1.87], "Cl8–Al(l)": [2.23], "Cl9–Al(l)": [2.24]}, "own_bonds_Å": {"Ru1–C2": 2.3, "C2–O3": 1.5, "Ru1–C4": 1.9, "C4–O5": 1.16, "Ru1–C6": 2.15, "C6–O7": 1.5, "Ru1–Cl8": 2.6, "Ru1–Cl9": 2.72}, "bader_charge_e": -7.63, "bader_charges_e": {"Ru1": -0.31, "C2": -1.47, "O3": -1.4, "C4": 0.83, "O5": -1.11, "C6": -1.31, "O7": -1.4, "Cl8": -0.73, "Cl9": -0.73}, "work_function_eV": {"the_layer_alone": 4.3, "with_it": 4.93}, "structure_Å": "Ru1 0.00 0.00 3.66; C2 -1.49 -0.70 2.06; O3 -2.28 -1.88 2.54; C4 0.98 0.98 4.95; O5 1.45 1.68 5.76; C6 -0.08 1.49 2.10; O7 0.69 2.71 2.50; Cl8 -0.11 -2.04 5.27; Cl9 -2.27 1.21 4.53; Al(l) 0.51 -0.55 1.39; Al(l) -2.09 1.23 2.30; Al(l) 2.56 -0.10 3.08; Al(l) 0.83 -2.61 3.33; Al(s) -1.60 -0.81 -0.08; Al(l) -3.82 -1.43 1.66; Al(l) -1.20 -3.08 1.60; Al(s) -0.03 1.55 -0.07; Al(l) -0.36 3.91 1.63; Al(l) 2.18 2.10 1.55"}, "doubts": ["Some of these results are doubtful; see the notes after them."], "notes_on_the_results": {"doubts": ["On PET-MAD 19 of 112 starts of RuCl2(CO)3* broke up, so it may split as it lands. Its state is only the lowest that stayed whole.", "In rev-vdW-DF2 2 of 5 starts of RuCl2(CO)3* on the clean face didn't stay as they were. The lowest of those became Ru(CO)3* + 2 Cl*, 1.53 eV below the given state, which may be short-lived.", "On PET-MAD 28 of 112 starts of RuCl2(CO)3* on the clean face broke up, so it may split as it lands. Its state is only the lowest that stayed whole.", "The layer itself may not last. In rev-vdW-DF2 a structure of it in which a copy rose out of contact with the slab lay 0.46 eV lower, and was set aside."]}, "run_times": ["a search for a fragment's layers with the learned potential PET-MAD (108 atoms): 731 s on 16 vCPUs (AMD EPYC).", "anneals by molecular dynamics, and relaxations with a learned potential, and not DFT (100 atoms): 118 s on one shared H100.", "relaxations with a learned potential, and not DFT, 2 runs (100 to 109 atoms): 1 to 35 s each on one shared H100.", "rev-vdW-DF2 relaxation of a slab in our DFT code, 7 runs (100 to 109 atoms): 37 to 440 s each on 16 vCPUs (AMD EPYC, Intel Xeon).", "rev-vdW-DF2 single point on a slab in our DFT code, with a search for lower electronic states, 4 runs (100 to 109 atoms): 21 to 1,519 s each on 16 vCPUs (AMD EPYC, Intel Xeon).", "a search for a fragment's poses with the learned potential PET-MAD (109 atoms): 1,222 s on 16 vCPUs (AMD EPYC).", "r²SCAN+rVV10 single point on a slab in our DFT code, with a search for lower electronic states, 2 runs (100 to 109 atoms): 167 to 263 s each on 16 vCPUs (AMD EPYC, Intel Xeon).", "optB88-vdW single point on a slab in our DFT code, with a search for lower electronic states, 2 runs (100 to 109 atoms): 52 to 60 s each on 16 vCPUs (AMD EPYC).", "RPBE single point on a slab in our DFT code, with a search for lower electronic states, 2 runs (100 to 109 atoms): 48 to 59 s each on 16 vCPUs (AMD EPYC, Intel Xeon).", "rev-vdW-DF2 force constants of an adsorbate by finite differences in our DFT code, 2 runs (109 atoms): 602 to 654 s each on 16 vCPUs (Intel Xeon)."]}